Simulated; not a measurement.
{"formula": "C5H6OS", "space_group": "P2_12_12_1", "property": "orbital make-up of the electronic states", "method": {"name": "r²SCAN+rVV10, with Löwdin's projections of the states", "program": "our DFT code", "known_error": "In our tests on 61 crystals, our DFT code and VASP agreed within 0.05 eV on a centre and 1 point on a share nine times in ten, but another choice of orbitals often changes a share by 10 to 60% of itself, and typically moves a centre by 0.1 eV, or by 0.3 for an early metal's d and 0.7 for a metal's p."}, "notes": ["Our DFT code projects the states on free atoms' orbitals, made orthogonal by Löwdin's method, and our own script averages over energy, so counts and shares are approximate.", "A shell's centre is the mean energy of the middle 80% of its filled states, over all its element's atoms, and its marks are the means around their 10% and 90% points. Its count includes its share of the bonds, so a formally empty shell has one too.", "What a shell has below the lowest energy that is counted, as in the 2s bands of N, O and F, is left out, so its count can be short.", "Energies are from the valence-band top, and states are counted down to −12 eV. A shell may have gaps between its marks, so its centre is a mean and needn't be a level. Weight in a distant band can pull a mark far out, and the centre too.", "The shares of the highest filled and the lowest empty state are means over any states that are degenerate with them. Those within 0.3 eV can differ, since a flatter band nearby can outweigh that state.", "The rest of the states lies in shells that aren't named, such as most elements' outer s, or in no orbital, as between the atoms.", "The remaining notes are on the crystal's structure and ground state.", "In a crystal of molecules, the gap in r²SCAN+rVV10 was typically 35 to 45% narrower than by G₀W₀ in our tests."], "values": {"filled_shells": {"C 2p": {"electrons_per_atom": 2.8, "centre_eV": -4.97, "lower_mark_eV": -8.9, "upper_mark_eV": -0.7}, "H 1s": {"electrons_per_atom": 0.6, "centre_eV": -5.98, "lower_mark_eV": -9.2, "upper_mark_eV": -3.3}, "O 2p": {"electrons_per_atom": 4.2, "centre_eV": -4.85, "lower_mark_eV": -8.5, "upper_mark_eV": -1.3}, "S 3p": {"electrons_per_atom": 3.7, "centre_eV": -3.49, "lower_mark_eV": -6.9, "upper_mark_eV": -0.6}}, "shares_within_0.3_eV_of_the_valence_band_top_percent": {"C 2p": 55, "O 2p": 22, "S 3p": 19, "H 1s": 2, "the rest": 2}, "shares_within_0.3_eV_of_the_conduction_band_bottom_percent": {"C 2p": 72, "S 3p": 15, "O 2p": 1, "H 1s": 1, "the rest": 10}, "shares_of_the_highest_filled_state_percent": {"C 2p": 46, "O 2p": 26, "S 3p": 23, "H 1s": 3, "the rest": 1}, "shares_of_the_lowest_empty_state_percent": {"C 2p": 72, "S 3p": 14, "O 2p": 1, "H 1s": 1, "the rest": 11}}, "structure": {"cell": {"a": 6.542, "b": 6.971, "c": 11.465}, "sites": [["C", "4a", 0.0244, 0.1222, 0.3044], ["C", "4a", 0.0892, 0.0042, 0.393], ["C", "4a", 0.1393, 0.0268, 0.7656], ["C", "4a", 0.1985, 0.5688, 0.9913], ["C", "4a", 0.217, 0.0813, 0.8712], ["H", "4a", -0.0034, 0.0703, 0.7266], ["H", "4a", 0.1138, 0.7058, 0.2021], ["H", "4a", 0.1699, 0.7235, 0.9898], ["H", "4a", 0.1408, 0.1775, 0.9313], ["H", "4a", 0.1941, 0.4653, 0.5615], ["H", "4a", 0.2628, 0.5232, 0.9082], ["O", "4a", 0.0114, 0.4664, 0.0061], ["S", "4a", 0.2004, 0.127, 0.1936]], "relaxed_in": "r²SCAN+rVV10", "starting_structure": "a measured one from the Crystallography Open Database"}, "ground_state": {"method": "r²SCAN+rVV10", "program": "our DFT code", "energy_above_hull_meV_per_atom": 227, "magnetic_order": "none"}, "run_times": {"this_property": ["Our DFT code, r²SCAN+rVV10 single point with density of states (52 atoms, 48 k-points, 360-point k-mesh for the density of states): 88 s on 16 vCPUs (Intel Xeon)."]}}